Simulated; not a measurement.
{"formula": "KNaGa2Cl8", "space_group": "R-3", "property": "orbital make-up of the electronic states", "method": {"name": "r²SCAN+rVV10, with Löwdin's projections of the states", "program": "our DFT code", "known_error": "In our tests on 61 crystals, our DFT code and VASP agreed within 0.05 eV on a centre and 1 point on a share nine times in ten, but another choice of orbitals often changes a share by 10 to 60% of itself, and typically moves a centre by 0.1 eV, or by 0.3 for an early metal's d and 0.7 for a metal's p."}, "notes": ["Our DFT code projects the states on free atoms' orbitals, made orthogonal by Löwdin's method, and our own script averages over energy, so counts and shares are approximate.", "A shell's centre is the mean energy of the middle 80% of its filled states, over all its element's atoms, and its marks are the means around their 10% and 90% points. Its count includes its share of the bonds, so a formally empty shell has one too.", "Energies are from the valence-band top, and states are counted down to −17 eV. A shell may have gaps between its marks, so its centre is a mean and needn't be a level. Weight in a distant band can pull a mark far out, and the centre too.", "The shares of the highest filled and the lowest empty state are means over any states that are degenerate with them. Those within 0.3 eV can differ, since a flatter band nearby can outweigh that state.", "The remaining notes are on the crystal's structure and ground state.", "The gap of a halide in r²SCAN+rVV10 is typically 25 to 35% too narrow, by our tests."], "caution": "Some of these results are doubtful; see the notes after them.", "values": {"filled_shells": {"K 3p": {"electrons_per_atom": 6.0, "centre_eV": -11.4, "lower_mark_eV": -11.4, "upper_mark_eV": -11.4}, "Ga 4s": {"electrons_per_atom": 0.8, "centre_eV": -7.4, "lower_mark_eV": -14.2, "upper_mark_eV": -4.9}, "Ga 4p": {"electrons_per_atom": 1.5, "centre_eV": null, "lower_mark_eV": null, "upper_mark_eV": -1.8}, "Cl 3p": {"electrons_per_atom": 5.5, "centre_eV": -1.18, "lower_mark_eV": -3.2, "upper_mark_eV": -0.2}}, "shares_within_0.3_eV_of_the_valence_band_top_percent": {"Cl 3p": 99, "the rest": 1}, "shares_within_0.3_eV_of_the_conduction_band_bottom_percent": {"Ga 4s": 35, "Cl 3p": 24, "Ga 4p": 1, "the rest": 40}, "shares_of_the_highest_filled_state_percent": {"Cl 3p": 99, "the rest": 1}, "shares_of_the_lowest_empty_state_percent": {"Ga 4s": 31, "Cl 3p": 20, "Ga 4p": 1, "the rest": 48}}, "structure": {"cell": {"a": 6.355, "c": 26.858}, "sites": [["K", "3a", 0, 0, 0], ["Na", "3b", 0, 0, 0.5], ["Ga", "6c", 0, 0, 0.2523], ["Cl", "6c", 0, 0, 0.3334], ["Cl", "18f", -0.0065, 0.3542, 0.4394]], "relaxed_in": "r²SCAN+rVV10", "starting_structure": "a calculated one from the Alexandria database"}, "ground_state": {"method": "r²SCAN+rVV10", "program": "our DFT code", "energy_above_hull_meV_per_atom": 4, "magnetic_order": "none"}, "notes_on_the_results": {"notes": ["Part of Ga 4p lies far down, among the s bands, which pull its lower mark down to −14.3 eV, and can pull its centre too, which comes out at −6.57 eV, so neither is given as a value.", "The highest energy at which K 3p holds most of the states is −11.34 eV, and the next band begins 6.35 eV above that.", "The rest of the states lies in shells that aren't named, such as most elements' outer s, or in no orbital, as between the atoms. At the conduction-band bottom it is so large that the named shells are a poor description. Most metals' empty p shells aren't projected on, so their neighbours' counts and shares take in part of that weight."]}, "run_times": {"this_property": ["Our DFT code, r²SCAN+rVV10 single point with density of states (12 atoms, 5×5×5 k-mesh, 11×11×11 k-mesh for the density of states): 21 s on 16 vCPUs (AMD EPYC)."]}}